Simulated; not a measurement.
{"formula": "La2PtIn3", "space_group": "P6_3/mmc", "property": "electric field gradients and quadrupole couplings", "method": {"name": "r²SCAN", "program": "dft", "known_error": "These runs use's own PAW data, which differ from the ground state's."}, "notes": ["The gradients are for atoms at rest. Vzz is the tensor's principal value of largest size. A coupling is the size of eQVzz/h, for the isotope's tabulated quadrupole moment Q (Stone, IAEA, INDC(NDS)-0833, 2021).", "Spin–orbit coupling is left out, which can move the gradients at and beside Pt and In. In our tests it moved some heavy elements' by next to nothing, and Bi's in Bi₂Se₃ by over half.", "We haven't compared a gradient at Pt with measurement, so the known error doesn't cover it."], "caution": "Some of these results are doubtful; see the notes after them.", "structure": {"cell": {"a": 6.156, "c": 9.024}, "sites": [["La", "4f", "1/3", "2/3", 0.0712], ["Pt", "2a", 0, 0, 0], ["In", "6h", 0.8358, 0.6716, 0.25]], "relaxed_in": "r²SCAN", "starting_structure": "a guess, made by putting other elements into a known structure and scaling its cell"}, "values": {"sites": {"La": {"Vzz_1e21_V_per_m2": 15.9, "asymmetry": 0.0, "isotope": "139La", "quadrupole_coupling_size_MHz": 79.4, "highest_NQR_line_MHz": 17.0}, "Pt": {"Vzz_1e21_V_per_m2": 0.65, "asymmetry": 0.0, "Vzz_axis": "along c"}, "In": {"Vzz_1e21_V_per_m2": 9.43, "asymmetry": 0.81, "isotope": "115In", "quadrupole_coupling_size_MHz": 176, "highest_NQR_line_MHz": 27.7}}}, "ground_state": {"method": "r²SCAN", "program": "dft", "energy_above_hull_meV_per_atom": 131, "magnetic_order": "none"}, "notes_on_the_results": {"notes": ["By Löwdin's projections in the DFT code, Pt's d orbitals hold 9.04 electrons, and dxy + dx²−y² − (dxz + dyz)/2 − dz² is +0.02, with z along the axis of Vzz. These counts move charge from anions to cations, so they compare only between sites with like neighbours, and to about 0.03 electron. A positive imbalance makes Vzz more positive, but uneven p orbitals, which aren't counted, often outweigh it.", "The gradient at Pt is what is left of large parts that cancel.", "At La and In, a coarser mesh of k-points may change the gradient by up to a quarter, or by 0.04 × 10²¹ V/m² where it is small.", "Where the asymmetry is near 1, Vzz's sign and axis say little."]}, "run_times": {"this_property": ["r²SCAN single point with electric field gradients (12 atoms, 847 k-points): 26 s on 4 vCPUs (Intel Xeon).", "r²SCAN single point with electric field gradients on a coarser k-mesh as a check (12 atoms, 384 k-points): 48 s on 4 vCPUs (Intel Xeon).", "r²SCAN single point (12 atoms, 384 k-points): 30 s on 4 vCPUs (AMD EPYC).", "Together these used 6.9 vCPU-minutes."]}}